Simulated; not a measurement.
{"formula": "Sc2O3", "space_group": "Pnma", "property": "orbital make-up of the electronic states", "method": {"name": "r²SCAN, with Löwdin's projections of the states", "program": "our DFT code", "known_error": "In our tests on 61 crystals, our DFT code and VASP agreed within 0.05 eV on a centre and 1 point on a share nine times in ten, but another choice of orbitals often changes a share by 10 to 60% of itself, and typically moves a centre by 0.1 eV, or by 0.3 for an early metal's d and 0.7 for a metal's p."}, "notes": ["Our DFT code projects the states on free atoms' orbitals, made orthogonal by Löwdin's method, and our own script averages over energy, so counts and shares are approximate.", "A shell's centre is the mean energy of the middle 80% of its filled states, over all its element's atoms, and its marks are the means around their 10% and 90% points. Its count includes its share of the bonds, so a formally empty shell has one too.", "What a shell has below the lowest energy that is counted, as in the 2s bands of N, O and F, is left out, so its count can be short.", "Energies are from the valence-band top, and states are counted down to −12 eV. A shell may have gaps between its marks, so its centre is a mean and needn't be a level. Weight in a distant band can pull a mark far out, and the centre too.", "The shares of the highest filled and the lowest empty state are means over any states that are degenerate with them. Those within 0.3 eV can differ, since a flatter band nearby can outweigh that state.", "The rest of the states lies in shells that aren't named, such as most elements' outer s, or in no orbital, as between the atoms. Most metals' empty p shells aren't projected on, so their neighbours' counts and shares take in part of that weight.", "The d shell of Sc is wide enough to take in part of the neighbours' states, so its weight in the filled states can be too high.", "The remaining notes are on the crystal's structure and ground state.", "The gap in r²SCAN is typically 20 to 30% too narrow, by our tests."], "caution": "The crystal's structure or ground state is in some doubt; see the notes after the results.", "structure": {"cell": {"a": 5.614, "b": 3.049, "c": 12.066}, "sites": [["Sc", "4c", 0.178, 0.25, 0.1985], ["Sc", "4c", 0.2605, 0.25, 0.951], ["O", "4c", 0.0259, 0.25, 0.3948], ["O", "4c", 0.1354, 0.25, 0.7797], ["O", "4c", 0.3648, 0.25, 0.5647]], "relaxed_in": "r²SCAN", "starting_structure": "a calculated one from the Materials Cloud three-dimensional crystals database, as copied in the data set Massive Atomic Diversity"}, "values": {"filled_shells": {"Sc 3d": {"electrons_per_atom": 1.2, "centre_eV": -2.72, "lower_mark_eV": -4.2, "upper_mark_eV": -1.1}, "O 2p": {"electrons_per_atom": 5.0, "centre_eV": -2.27, "lower_mark_eV": -4.1, "upper_mark_eV": -0.7}}, "shares_within_0.3_eV_of_the_valence_band_top_percent": {"O 2p": 95, "Sc 3d": 4, "the rest": 2}, "shares_within_0.3_eV_of_the_conduction_band_bottom_percent": {"Sc 3d": 85, "O 2p": 10, "the rest": 5}, "shares_of_the_highest_filled_state_percent": {"O 2p": 99, "the rest": 1}, "shares_of_the_lowest_empty_state_percent": {"Sc 3d": 86, "O 2p": 9, "the rest": 5}}, "ground_state": {"method": "r²SCAN", "program": "our DFT code", "energy_above_hull_meV_per_atom": 151, "magnetic_order": "none"}, "notes_on_the_results": {"notes": ["The remaining notes are on the crystal's structure and ground state.", "The crystal lies 151 meV per atom above another structure of this formula, a measured one (COD 4501808) in space group Ia-3."]}, "run_times": {"this_property": ["Our DFT code, r²SCAN single point with density of states (20 atoms, 120 k-points, 900-point k-mesh for the density of states): 15 s on 16 vCPUs (AMD EPYC)."]}}